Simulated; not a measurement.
{"formula": "Zr2Re", "space_group": "P4_2/mnm", "property": "orbital make-up of the electronic states", "method": {"name": "r²SCAN, with Löwdin's projections of the states", "program": "our DFT code", "known_error": "In our tests on 61 crystals, our DFT code and VASP agreed within 0.05 eV on a centre and 1 point on a share nine times in ten, but another choice of orbitals often changes a share by 10 to 60% of itself, and typically moves a centre by 0.1 eV, or by 0.3 for an early metal's d and 0.7 for a metal's p."}, "notes": ["Our DFT code projects the states on free atoms' orbitals, made orthogonal by Löwdin's method, and our own script averages over energy, so counts and shares are approximate.", "A shell's centre is the mean energy of the middle 80% of its filled states, over all its element's atoms, and its marks are the means around their 10% and 90% points. Its count includes its share of the bonds, so a formally empty shell has one too.", "Energies are from the Fermi level, and states are counted down to −12 eV, or −17 for Zr 4d. A shell may have gaps between its marks, so its centre is a mean and needn't be a level. Weight in a distant band can pull a mark far out, and the centre too.", "Densities of states are of both spins, and are converged to about 5%, except beside narrow peaks and in dips. Those at the Fermi level are averaged over about 0.1 eV, so beside a steep edge they take in its tail.", "The rest of the states lies in shells that aren't named, such as most elements' outer s, or in no orbital, as between the atoms. Most metals' empty p shells aren't projected on, so their neighbours' counts and shares take in part of that weight.", "These states are calculated without spin–orbit coupling, which would split Re 5d.", "The remaining notes are on the crystal's structure and ground state.", "A real form can lie above another if it is made at high pressure or temperature. DFT can also misrank two forms, as r²SCAN puts rutile above anatase, and hcp Co above bcc."], "structure": {"cell": {"a": 10.199, "c": 5.658}, "sites": [["Zr", "4f", 0.3982, 0.3982, 0], ["Zr", "8i", 0.1296, 0.4675, 0], ["Zr", "8j", 0.1836, 0.1836, 0.2507], ["Re", "2a", 0, 0, 0], ["Re", "8i", 0.0666, 0.7537, 0]], "relaxed_in": "r²SCAN", "starting_structure": "a calculated one from the Materials Project"}, "values": {"filled_shells": {"Zr 4d": {"electrons_per_atom": 3.1, "centre_eV": -1.53, "lower_mark_eV": -3.6, "upper_mark_eV": -0.3}, "Re 5d": {"electrons_per_atom": 6.0, "centre_eV": -2.29, "lower_mark_eV": -4.1, "upper_mark_eV": -0.7}}, "states_at_the_fermi_level_per_eV_per_atom": 0.92, "mean_states_per_eV_per_atom_in_ranges_from_the_fermi_level": {"−1.5 to 0 eV": 1.32, "−0.3 to 0 eV": 1.13, "0 to 0.3 eV": 0.79, "0 to 1.5 eV": 0.85}, "shares_at_the_fermi_level_percent": {"Zr 4d": 60, "Re 5d": 23, "the rest": 17}, "states_at_the_fermi_level_per_eV_per_atom_of_its_element": {"Zr 4d": 0.82, "Re 5d": 0.64}}, "ground_state": {"method": "r²SCAN", "program": "our DFT code", "energy_above_hull_meV_per_atom": 105, "magnetic_order": "none"}, "notes_on_the_results": {"notes": ["Within 1.5 eV of the Fermi level the density of states, per eV and atom and averaged over about 0.1 eV, is highest (1.54) at −1.05 eV. Within 1.5 eV of the Fermi level it is lowest (0.70) at the upper end of that range.", "The remaining notes are on the crystal's structure and ground state.", "Another structure of this formula, one from Alexandria in space group Cmcm, lies 65 meV per atom below the crystal."]}, "run_times": {"this_property": ["Our DFT code, r²SCAN single point with density of states (30 atoms, 112 k-points, 588-point k-mesh for the density of states): 99 s on 16 vCPUs (AMD EPYC)."]}}